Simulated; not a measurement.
{"series": "A free film of a compound in the phase antipolar orthorhombic (Pbca) with (100) faces, 6 layers of cations thick, at its crystal's own lattice, with 2 × (O replaced by 2 F) on each face of the cell", "what_changes": "the compound", "about": "These values are gathered from the members' own records, and the series may have further members that aren't given here. A pair of members is compared in the methods that have both. The methods disagree on it if two put it in opposite orders, each by more than any stated margin, and it's otherwise too close to tell if one is within that margin. Signs are counted likewise. A percentage is null where the mean size is within the margin. Agreement between methods doesn't show that they're right.", "quantities": [{"quantity": "the mean surface energy of its two faces, against free HF and H2O at 0 K, in J/m²", "methods_and_checks": ["Single points, in VASP unless another code is named, on r²SCAN+rVV10 structures that the learned potential PET-MAD searched, at 0 K with static nuclei. One-shot HSE06 is HSE06's energy and levels on r²SCAN+rVV10's orbitals, without self-consistency. It hasn't been checked against measurements. A search with twice the effort, from another seed, found a lower form, by over 0.02 J/m², in 3 of 34 films with an ending or moved ions that keep their phase. The largest gain was 0.09 J/m², or 8% of their mean surface energy. The records give the forms so found, but a film with no such start may have missed as much."], "members": [{"member": "HfO2", "note": "It lies on another cut of the crystal than the one that breaks the fewest bonds, on which it ended higher or left its phase. Like films may lie on either cut, and a difference between them can be mainly due to that. The bare film that its change counts from lies on another cut of the crystal, so that change includes rearranging the film from one cut to the other. The bare film that its change counts from is only metastable, 0.37 J/m² over one that has left the phase, in r²SCAN+rVV10.", "r²SCAN+rVV10": -1.284, "r²SCAN": -1.443, "PBEsol": -1.188, "LDA": -1.347, "one-shot HSE06": -1.289, "HSE06": -1.292}, {"member": "ZrO2", "note": "It lies on another cut of the crystal than the one that breaks the fewest bonds, on which it ended higher or left its phase. Like films may lie on either cut, and a difference between them can be mainly due to that. The bare film that its change counts from lies on another cut of the crystal, so that change includes rearranging the film from one cut to the other. The bare film that its change counts from is only metastable, 0.33 J/m² over one that has left the phase, in r²SCAN+rVV10.", "r²SCAN+rVV10": -1.278, "r²SCAN": -1.422, "PBEsol": -1.178, "LDA": -1.335, "one-shot HSE06": -1.286, "HSE06": -1.292}, {"member": "Hf0.5Zr0.5O2", "note": "It lies on another cut of the crystal than the one that breaks the fewest bonds, on which it ended higher or left its phase. Like films may lie on either cut, and a difference between them can be mainly due to that. The bare film that its change counts from lies on another cut of the crystal, so that change includes rearranging the film from one cut to the other. The bare film that its change counts from is only metastable, 0.36 J/m² over one that has left the phase, in r²SCAN+rVV10.", "r²SCAN+rVV10": -1.283, "r²SCAN": -1.435, "PBEsol": -1.183, "LDA": -1.337, "one-shot HSE06": -1.289, "HSE06": -1.293}], "agreement": {"margin": 0.02, "all methods": {"on_each_member's_sign": {"agree": 3, "disagree": 0}, "on_each_pair's_order": {"agree": 0, "disagree": 0, "too_close_to_tell": 3}}, "r²SCAN against r²SCAN+rVV10": {"on_each_member's_sign": {"agree": 3, "disagree": 0}, "on_each_pair's_order": {"agree": 0, "disagree": 0, "too_close_to_tell": 3}, "mean_difference": -0.152, "mean_absolute_difference_as_percent_of_the_mean_size": 11.8, "mean_absolute_difference_in_changes_between_members_as_percent_of_their_mean_size": null}, "PBEsol against r²SCAN+rVV10": {"on_each_member's_sign": {"agree": 3, "disagree": 0}, "on_each_pair's_order": {"agree": 0, "disagree": 0, "too_close_to_tell": 3}, "mean_difference": 0.0987, "mean_absolute_difference_as_percent_of_the_mean_size": 7.7, "mean_absolute_difference_in_changes_between_members_as_percent_of_their_mean_size": null}, "LDA against r²SCAN+rVV10": {"on_each_member's_sign": {"agree": 3, "disagree": 0}, "on_each_pair's_order": {"agree": 0, "disagree": 0, "too_close_to_tell": 3}, "mean_difference": -0.058, "mean_absolute_difference_as_percent_of_the_mean_size": 4.5, "mean_absolute_difference_in_changes_between_members_as_percent_of_their_mean_size": null}, "one-shot HSE06 against r²SCAN+rVV10": {"on_each_member's_sign": {"agree": 3, "disagree": 0}, "on_each_pair's_order": {"agree": 0, "disagree": 0, "too_close_to_tell": 3}, "mean_difference": -0.00633, "mean_absolute_difference_as_percent_of_the_mean_size": 0.5, "mean_absolute_difference_in_changes_between_members_as_percent_of_their_mean_size": null}, "HSE06 against r²SCAN+rVV10": {"on_each_member's_sign": {"agree": 3, "disagree": 0}, "on_each_pair's_order": {"agree": 0, "disagree": 0, "too_close_to_tell": 3}, "mean_difference": -0.0107, "mean_absolute_difference_as_percent_of_the_mean_size": 0.8, "mean_absolute_difference_in_changes_between_members_as_percent_of_their_mean_size": null}}}, {"quantity": "the film's energy over the compound's usual crystal, against free HF and H2O at 0 K, in meV per cation", "methods_and_checks": ["Single points, in VASP unless another code is named, on r²SCAN+rVV10 structures that the learned potential PET-MAD searched, at 0 K with static nuclei. One-shot HSE06 is HSE06's energy and levels on r²SCAN+rVV10's orbitals, without self-consistency. It hasn't been checked against measurements. A search with twice the effort, from another seed, found a lower form, by over 0.02 J/m², in 3 of 34 films with an ending or moved ions that keep their phase. The largest gain was 0.09 J/m², or 8% of their mean surface energy. The records give the forms so found, but a film with no such start may have missed as much."], "members": [{"member": "HfO2", "note": "It lies on another cut of the crystal than the one that breaks the fewest bonds, on which it ended higher or left its phase. Like films may lie on either cut, and a difference between them can be mainly due to that. The bare film that its change counts from lies on another cut of the crystal, so that change includes rearranging the film from one cut to the other. The bare film that its change counts from is only metastable, 0.37 J/m² over one that has left the phase, in r²SCAN+rVV10.", "r²SCAN+rVV10": -327.3, "r²SCAN": -350.6, "PBEsol": -282.7, "LDA": -339.6, "one-shot HSE06": -295.5, "HSE06": -295.4}, {"member": "ZrO2", "note": "It lies on another cut of the crystal than the one that breaks the fewest bonds, on which it ended higher or left its phase. Like films may lie on either cut, and a difference between them can be mainly due to that. The bare film that its change counts from lies on another cut of the crystal, so that change includes rearranging the film from one cut to the other. The bare film that its change counts from is only metastable, 0.33 J/m² over one that has left the phase, in r²SCAN+rVV10.", "r²SCAN+rVV10": -334.8, "r²SCAN": -356.2, "PBEsol": -286.9, "LDA": -345.3, "one-shot HSE06": -303.6, "HSE06": -304.5}, {"member": "Hf0.5Zr0.5O2", "note": "It lies on another cut of the crystal than the one that breaks the fewest bonds, on which it ended higher or left its phase. Like films may lie on either cut, and a difference between them can be mainly due to that. The bare film that its change counts from lies on another cut of the crystal, so that change includes rearranging the film from one cut to the other. The bare film that its change counts from is only metastable, 0.36 J/m² over one that has left the phase, in r²SCAN+rVV10.", "r²SCAN+rVV10": -332.4, "r²SCAN": -355.1, "PBEsol": -285.5, "LDA": -342.1, "one-shot HSE06": -301.0, "HSE06": -301.4}], "agreement": {"margin": 3.0, "all methods": {"on_each_member's_sign": {"agree": 3, "disagree": 0}, "on_each_pair's_order": {"agree": 1, "disagree": 0, "too_close_to_tell": 2}}, "r²SCAN against r²SCAN+rVV10": {"on_each_member's_sign": {"agree": 3, "disagree": 0}, "on_each_pair's_order": {"agree": 2, "disagree": 0, "too_close_to_tell": 1}, "mean_difference": -22.5, "mean_absolute_difference_as_percent_of_the_mean_size": 6.8, "mean_absolute_difference_in_changes_between_members_as_percent_of_their_mean_size": 25.3}, "PBEsol against r²SCAN+rVV10": {"on_each_member's_sign": {"agree": 3, "disagree": 0}, "on_each_pair's_order": {"agree": 1, "disagree": 0, "too_close_to_tell": 2}, "mean_difference": 46.5, "mean_absolute_difference_as_percent_of_the_mean_size": 14.0, "mean_absolute_difference_in_changes_between_members_as_percent_of_their_mean_size": 44.0}, "LDA against r²SCAN+rVV10": {"on_each_member's_sign": {"agree": 3, "disagree": 0}, "on_each_pair's_order": {"agree": 1, "disagree": 0, "too_close_to_tell": 2}, "mean_difference": -10.8, "mean_absolute_difference_as_percent_of_the_mean_size": 3.3, "mean_absolute_difference_in_changes_between_members_as_percent_of_their_mean_size": 34.7}, "one-shot HSE06 against r²SCAN+rVV10": {"on_each_member's_sign": {"agree": 3, "disagree": 0}, "on_each_pair's_order": {"agree": 2, "disagree": 0, "too_close_to_tell": 1}, "mean_difference": 31.5, "mean_absolute_difference_as_percent_of_the_mean_size": 9.5, "mean_absolute_difference_in_changes_between_members_as_percent_of_their_mean_size": 8.0}, "HSE06 against r²SCAN+rVV10": {"on_each_member's_sign": {"agree": 3, "disagree": 0}, "on_each_pair's_order": {"agree": 2, "disagree": 0, "too_close_to_tell": 1}, "mean_difference": 31.1, "mean_absolute_difference_as_percent_of_the_mean_size": 9.4, "mean_absolute_difference_in_changes_between_members_as_percent_of_their_mean_size": 21.3}}}, {"quantity": "the film's gap, in eV", "methods_and_checks": ["Single points, in VASP unless another code is named, on r²SCAN+rVV10 structures that the learned potential PET-MAD searched, at 0 K with static nuclei. One-shot HSE06 is HSE06's energy and levels on r²SCAN+rVV10's orbitals, without self-consistency. The crystals' ionisation energies in HSE06, one-shot or self-consistent, against 9 from photoemission on oxides and GaN: 7% off on average (our mark is 10%), and 3 are too large in size; the changes between them are 71% off (mark 50%), and 24 of 27 go the right way. This missed our marks. A search with twice the effort, from another seed, found a lower form, by over 0.02 J/m², in 3 of 34 films with an ending or moved ions that keep their phase. The largest gain was 0.09 J/m², or 8% of their mean surface energy. The records give the forms so found, but a film with no such start may have missed as much. One-shot gaps are wider than self-consistent ones by 10% in TiO2, 32% in CeO2, and within 5% of them in our other compounds that had both."], "members": [{"member": "HfO2", "note": "It lies on another cut of the crystal than the one that breaks the fewest bonds, on which it ended higher or left its phase. Like films may lie on either cut, and a difference between them can be mainly due to that. The bare film that its change counts from lies on another cut of the crystal, so that change includes rearranging the film from one cut to the other. The bare film that its change counts from is only metastable, 0.37 J/m² over one that has left the phase, in r²SCAN+rVV10.", "r²SCAN+rVV10": 4.99, "one-shot HSE06": 6.27, "HSE06": 6.17}, {"member": "ZrO2", "note": "It lies on another cut of the crystal than the one that breaks the fewest bonds, on which it ended higher or left its phase. Like films may lie on either cut, and a difference between them can be mainly due to that. The bare film that its change counts from lies on another cut of the crystal, so that change includes rearranging the film from one cut to the other. The bare film that its change counts from is only metastable, 0.33 J/m² over one that has left the phase, in r²SCAN+rVV10.", "r²SCAN+rVV10": 4.4, "one-shot HSE06": 5.64, "HSE06": 5.55}, {"member": "Hf0.5Zr0.5O2", "note": "It lies on another cut of the crystal than the one that breaks the fewest bonds, on which it ended higher or left its phase. Like films may lie on either cut, and a difference between them can be mainly due to that. The bare film that its change counts from lies on another cut of the crystal, so that change includes rearranging the film from one cut to the other. The bare film that its change counts from is only metastable, 0.36 J/m² over one that has left the phase, in r²SCAN+rVV10.", "r²SCAN+rVV10": 4.54, "one-shot HSE06": 5.79, "HSE06": 5.69}], "agreement": {"margin": 0.05, "all methods": {"on_each_member's_sign": {"agree": 3, "disagree": 0}, "on_each_pair's_order": {"agree": 3, "disagree": 0}}, "one-shot HSE06 against r²SCAN+rVV10": {"on_each_member's_sign": {"agree": 3, "disagree": 0}, "on_each_pair's_order": {"agree": 3, "disagree": 0}, "mean_difference": 1.26, "mean_absolute_difference_as_percent_of_the_mean_size": 27.1, "mean_absolute_difference_in_changes_between_members_as_percent_of_their_mean_size": 6.8}, "HSE06 against r²SCAN+rVV10": {"on_each_member's_sign": {"agree": 3, "disagree": 0}, "on_each_pair's_order": {"agree": 3, "disagree": 0}, "mean_difference": 1.16, "mean_absolute_difference_as_percent_of_the_mean_size": 25.0, "mean_absolute_difference_in_changes_between_members_as_percent_of_their_mean_size": 5.1}}}, {"quantity": "the crystal's ionisation energy through the film's faces, as their mean, in eV", "methods_and_checks": ["Single points, in VASP unless another code is named, on r²SCAN+rVV10 structures that the learned potential PET-MAD searched, at 0 K with static nuclei. One-shot HSE06 is HSE06's energy and levels on r²SCAN+rVV10's orbitals, without self-consistency. The crystals' ionisation energies in HSE06, one-shot or self-consistent, against 9 from photoemission on oxides and GaN: 7% off on average (our mark is 10%), and 3 are too large in size; the changes between them are 71% off (mark 50%), and 24 of 27 go the right way. This missed our marks. A search with twice the effort, from another seed, found a lower form, by over 0.02 J/m², in 3 of 34 films with an ending or moved ions that keep their phase. The largest gain was 0.09 J/m², or 8% of their mean surface energy. The records give the forms so found, but a film with no such start may have missed as much. One-shot gaps are wider than self-consistent ones by 10% in TiO2, 32% in CeO2, and within 5% of them in our other compounds that had both."], "members": [{"member": "HfO2", "note": "It lies on another cut of the crystal than the one that breaks the fewest bonds, on which it ended higher or left its phase. Like films may lie on either cut, and a difference between them can be mainly due to that. The bare film that its change counts from lies on another cut of the crystal, so that change includes rearranging the film from one cut to the other. The bare film that its change counts from is only metastable, 0.37 J/m² over one that has left the phase, in r²SCAN+rVV10.", "r²SCAN+rVV10": 8.21, "one-shot HSE06": 8.97, "HSE06": 9.03}, {"member": "ZrO2", "note": "It lies on another cut of the crystal than the one that breaks the fewest bonds, on which it ended higher or left its phase. Like films may lie on either cut, and a difference between them can be mainly due to that. The bare film that its change counts from lies on another cut of the crystal, so that change includes rearranging the film from one cut to the other. The bare film that its change counts from is only metastable, 0.33 J/m² over one that has left the phase, in r²SCAN+rVV10.", "r²SCAN+rVV10": 8.27, "one-shot HSE06": 9.02, "HSE06": 9.07}, {"member": "Hf0.5Zr0.5O2", "note": "It lies on another cut of the crystal than the one that breaks the fewest bonds, on which it ended higher or left its phase. Like films may lie on either cut, and a difference between them can be mainly due to that. The bare film that its change counts from lies on another cut of the crystal, so that change includes rearranging the film from one cut to the other. The bare film that its change counts from is only metastable, 0.36 J/m² over one that has left the phase, in r²SCAN+rVV10.", "r²SCAN+rVV10": 8.24, "one-shot HSE06": 9.0, "HSE06": 9.05}], "agreement": {"margin": 0.05, "all methods": {"on_each_member's_sign": {"agree": 3, "disagree": 0}, "on_each_pair's_order": {"agree": 0, "disagree": 0, "too_close_to_tell": 3}}, "one-shot HSE06 against r²SCAN+rVV10": {"on_each_member's_sign": {"agree": 3, "disagree": 0}, "on_each_pair's_order": {"agree": 0, "disagree": 0, "too_close_to_tell": 3}, "mean_difference": 0.757, "mean_absolute_difference_as_percent_of_the_mean_size": 9.2, "mean_absolute_difference_in_changes_between_members_as_percent_of_their_mean_size": null}, "HSE06 against r²SCAN+rVV10": {"on_each_member's_sign": {"agree": 3, "disagree": 0}, "on_each_pair's_order": {"agree": 0, "disagree": 0, "too_close_to_tell": 3}, "mean_difference": 0.81, "mean_absolute_difference_as_percent_of_the_mean_size": 9.8, "mean_absolute_difference_in_changes_between_members_as_percent_of_their_mean_size": null}}}, {"quantity": "the energy of the change from the bare film, against free HF and H2O at 0 K, in eV for each (O replaced by 2 F)", "methods_and_checks": ["Single points, in VASP unless another code is named, on r²SCAN+rVV10 structures that the learned potential PET-MAD searched, at 0 K with static nuclei. One-shot HSE06 is HSE06's energy and levels on r²SCAN+rVV10's orbitals, without self-consistency. It hasn't been checked against measurements. A search with twice the effort, from another seed, found a lower form, by over 0.02 J/m², in 3 of 34 films with an ending or moved ions that keep their phase. The largest gain was 0.09 J/m², or 8% of their mean surface energy. The records give the forms so found, but a film with no such start may have missed as much."], "members": [{"member": "HfO2", "note": "It lies on another cut of the crystal than the one that breaks the fewest bonds, on which it ended higher or left its phase. Like films may lie on either cut, and a difference between them can be mainly due to that. The bare film that its change counts from lies on another cut of the crystal, so that change includes rearranging the film from one cut to the other. The bare film that its change counts from is only metastable, 0.37 J/m² over one that has left the phase, in r²SCAN+rVV10.", "r²SCAN+rVV10": -2.999, "r²SCAN": -2.917, "PBEsol": -2.574, "LDA": -2.885, "one-shot HSE06": -2.664, "HSE06": -2.661}, {"member": "ZrO2", "note": "It lies on another cut of the crystal than the one that breaks the fewest bonds, on which it ended higher or left its phase. Like films may lie on either cut, and a difference between them can be mainly due to that. The bare film that its change counts from lies on another cut of the crystal, so that change includes rearranging the film from one cut to the other. The bare film that its change counts from is only metastable, 0.33 J/m² over one that has left the phase, in r²SCAN+rVV10.", "r²SCAN+rVV10": -2.836, "r²SCAN": -2.756, "PBEsol": -2.425, "LDA": -2.743, "one-shot HSE06": -2.54, "HSE06": -2.542}, {"member": "Hf0.5Zr0.5O2", "note": "It lies on another cut of the crystal than the one that breaks the fewest bonds, on which it ended higher or left its phase. Like films may lie on either cut, and a difference between them can be mainly due to that. The bare film that its change counts from lies on another cut of the crystal, so that change includes rearranging the film from one cut to the other. The bare film that its change counts from is only metastable, 0.36 J/m² over one that has left the phase, in r²SCAN+rVV10.", "r²SCAN+rVV10": -2.911, "r²SCAN": -2.831, "PBEsol": -2.494, "LDA": -2.805, "one-shot HSE06": -2.597, "HSE06": -2.596}], "agreement": {"margin": 0.03, "all methods": {"on_each_member's_sign": {"agree": 3, "disagree": 0}, "on_each_pair's_order": {"agree": 3, "disagree": 0}}, "r²SCAN against r²SCAN+rVV10": {"on_each_member's_sign": {"agree": 3, "disagree": 0}, "on_each_pair's_order": {"agree": 3, "disagree": 0}, "mean_difference": 0.0807, "mean_absolute_difference_as_percent_of_the_mean_size": 2.8, "mean_absolute_difference_in_changes_between_members_as_percent_of_their_mean_size": 1.2}, "PBEsol against r²SCAN+rVV10": {"on_each_member's_sign": {"agree": 3, "disagree": 0}, "on_each_pair's_order": {"agree": 3, "disagree": 0}, "mean_difference": 0.418, "mean_absolute_difference_as_percent_of_the_mean_size": 14.3, "mean_absolute_difference_in_changes_between_members_as_percent_of_their_mean_size": 8.6}, "LDA against r²SCAN+rVV10": {"on_each_member's_sign": {"agree": 3, "disagree": 0}, "on_each_pair's_order": {"agree": 3, "disagree": 0}, "mean_difference": 0.104, "mean_absolute_difference_as_percent_of_the_mean_size": 3.6, "mean_absolute_difference_in_changes_between_members_as_percent_of_their_mean_size": 12.9}, "one-shot HSE06 against r²SCAN+rVV10": {"on_each_member's_sign": {"agree": 3, "disagree": 0}, "on_each_pair's_order": {"agree": 3, "disagree": 0}, "mean_difference": 0.315, "mean_absolute_difference_as_percent_of_the_mean_size": 10.8, "mean_absolute_difference_in_changes_between_members_as_percent_of_their_mean_size": 23.9}, "HSE06 against r²SCAN+rVV10": {"on_each_member's_sign": {"agree": 3, "disagree": 0}, "on_each_pair's_order": {"agree": 3, "disagree": 0}, "mean_difference": 0.316, "mean_absolute_difference_as_percent_of_the_mean_size": 10.8, "mean_absolute_difference_in_changes_between_members_as_percent_of_their_mean_size": 27.0}}}, {"quantity": "the mean surface stress, in N/m", "methods_and_checks": ["Single points, in VASP unless another code is named, on r²SCAN+rVV10 structures that the learned potential PET-MAD searched, at 0 K with static nuclei. One-shot HSE06 is HSE06's energy and levels on r²SCAN+rVV10's orbitals, without self-consistency. It hasn't been checked against measurements. A search with twice the effort, from another seed, found a lower form, by over 0.02 J/m², in 3 of 34 films with an ending or moved ions that keep their phase. The largest gain was 0.09 J/m², or 8% of their mean surface energy. The records give the forms so found, but a film with no such start may have missed as much."], "members": [{"member": "HfO2", "note": "It lies on another cut of the crystal than the one that breaks the fewest bonds, on which it ended higher or left its phase. Like films may lie on either cut, and a difference between them can be mainly due to that. The bare film that its change counts from lies on another cut of the crystal, so that change includes rearranging the film from one cut to the other. The bare film that its change counts from is only metastable, 0.37 J/m² over one that has left the phase, in r²SCAN+rVV10.", "r²SCAN+rVV10": 0.58}, {"member": "ZrO2", "note": "It lies on another cut of the crystal than the one that breaks the fewest bonds, on which it ended higher or left its phase. Like films may lie on either cut, and a difference between them can be mainly due to that. The bare film that its change counts from lies on another cut of the crystal, so that change includes rearranging the film from one cut to the other. The bare film that its change counts from is only metastable, 0.33 J/m² over one that has left the phase, in r²SCAN+rVV10.", "r²SCAN+rVV10": 0.41}, {"member": "Hf0.5Zr0.5O2", "note": "It lies on another cut of the crystal than the one that breaks the fewest bonds, on which it ended higher or left its phase. Like films may lie on either cut, and a difference between them can be mainly due to that. The bare film that its change counts from lies on another cut of the crystal, so that change includes rearranging the film from one cut to the other. The bare film that its change counts from is only metastable, 0.36 J/m² over one that has left the phase, in r²SCAN+rVV10.", "r²SCAN+rVV10": 0.6}]}]}